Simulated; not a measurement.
{"formula": "FrZnNiF6", "space_group": "Imma", "property": "Bader charges", "method": {"name": "r²SCAN+U (U = 2.4 eV on Ni), with Bader's analysis of the density", "program": "our DFT code", "known_error": "In our tests on over 100 crystals, our DFT code's and VASP's mean charges of an element differed by 0.01 e in the median, and by about 0.3 e at most, in perchlorates, where our DFT code's match a calculation with all the electrons."}, "notes": ["Sites are numbered by element in the order of the structure's list, and are given only where an element's atoms differ by 0.05 e or more.", "A Bader charge is not an oxidation state: in a salt it's usually smaller, and in an alloy it also counts how the atoms share the space.", "Our own script averages the atoms' charges, and gives any maximum of the density on a bond between two like atoms of a non-metal or metalloid to those atoms.", "The values leave out spin–orbit coupling.", "The remaining notes are on the crystal's structure and ground state.", "Nearly all the compounds of Fr from which the hull is built are copies of like elements' compounds, so a missing competing phase is likelier than usual.", "In our tests on five chlorides and bromides, the gap in r²SCAN with a U was up to 1.5 eV too narrow. We have tested no fluoride, whose gap may be several eV too narrow.", "r²SCAN+U can choose the wrong magnetic order, or give one to a crystal that really has none."], "values": {"mean_charges_e": {"Fr": 0.96, "Zn": 1.56, "Ni": 1.75, "F": -0.71}, "charges_of_unlike_sites_e": {"F1": -0.77, "F2": -0.75, "F3": -0.69}, "mean_basin_volumes_Å3": {"Fr": 39.1, "Zn": 8.3, "Ni": 7.1, "F": 13.5}}, "structure": {"cell": {"a": 7.151, "b": 7.479, "c": 10.137}, "sites": [["Fr", "4e", 0, 0.25, 0.6287], ["Zn", "4c", 0.25, 0.25, 0.25], ["Ni", "4a", 0, 0, 0], ["F", "4e", 0, 0.25, 0.3252], ["F", "4e", 0, 0.25, 0.9358], ["F", "16j", 0.1821, 0.0505, 0.1207]], "relaxed_in": "r²SCAN+U (U = 2.4 eV on Ni)", "starting_structure": "a guess, made by putting other elements into another crystal's structure, with its cell estimated from like compounds, by learned potentials and a fit to DFT's volumes"}, "ground_state": {"method": "r²SCAN+U", "program": "our DFT code", "energy_above_hull_meV_per_atom": 1, "magnetic_order": "antiferromagnetic"}, "run_times": {"this_property": ["Our DFT code, r²SCAN+U single point with Bader charges (36 atoms, 72 k-points, spin-polarised): 64 s on 16 vCPUs (Intel Xeon)."]}}